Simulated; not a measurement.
{"formula": "Pu2Te4O11Cl2", "space_group": "P-1", "property": "relaxed structure and formation energy", "method": {"name": "r²SCAN+U (U = 1 eV on Pu)", "program": "dft", "known_error": "On 18 oxides and halides of Np and Pu in our tests, each left out of the fit of its elements' energies, it missed measured formation enthalpies by 0.04 eV per atom on average, but, partly against estimated enthalpies, it put some halides 0.05 to 0.27 too low."}, "notes": ["The values with spin–orbit coupling rest on a further run, with no atom moved and the spins started along c. All the others leave it out.", "The hull is built from a list of measured and predicted phases of these elements, in the same method. Most of those were relaxed by a learned potential and then loosely by DFT, which in a few left the potential's cell as it was.", "The energies of the metals with a U, and of O₂, F₂ and Cl₂, each have a shift that is fitted to measured formation enthalpies.", "The density takes Pu's mass number as 244.", "A label such as Pu1 counts that element's sites, in the structure's order.", "The formation energy is relative to Pu's fitted energy, trigonal Te, Cl₂'s fitted energy and O₂'s fitted energy.", "Our list of phases has no other structure of this formula, so none was compared.", "The moments on plutonium are the spins alone, without the orbital moment, which opposes the spin and is usually as large or larger. The real moments on plutonium, and their order, may be quite different, or they may vanish.", "Plutonium has no stable isotope, so this crystal is radioactive.", "The formation energy isn't corrected for spin–orbit coupling.", "In our tests on NpO₂ and PuO₂, the gap in r²SCAN+U was 0.9 to 1.4 eV too narrow (against the measured gaps in McCleskey et al., J. Appl. Phys. 113, 013515, 2013).", "r²SCAN+U can choose the wrong magnetic order, or give one to a crystal that really has none."], "caution": "Some of these results are doubtful; see the notes after them.", "structure": {"cell": {"a": 8.105, "b": 9.655, "c": 10.562, "alpha": 110.36, "beta": 108.3, "gamma": 97.16}, "sites": [["Pu", "2i", 0.122, 0.3769, 0.3807], ["Pu", "2i", 0.3781, 0.1145, 0.1189], ["Te", "2i", -0.0021, 0.2688, 0.9956], ["Te", "2i", 0.2027, 0.0361, 0.74], ["Te", "2i", 0.2552, 0.5056, 0.7901], ["Te", "2i", 0.4729, 0.7498, 0.444], ["Cl", "2i", 0.0953, 0.863, 0.371], ["Cl", "2i", 0.3542, 0.5926, 0.1041], ["O", "2i", 0.0574, 0.8438, 0.6771], ["O", "2i", 0.0759, 0.6095, 0.8364], ["O", "2i", 0.1092, 0.4975, 0.6049], ["O", "2i", 0.1664, 0.2555, 0.1643], ["O", "2i", 0.1808, 0.9039, 0.0615], ["O", "2i", 0.1584, 0.1344, 0.913], ["O", "2i", 0.3135, 0.5736, 0.4124], ["O", "2i", 0.3303, 0.333, 0.5587], ["O", "2i", 0.4026, 0.0106, 0.8814], ["O", "2i", 0.4316, 0.6754, 0.8367], ["O", "2i", 0.4569, 0.163, 0.3513]], "relaxed_in": "r²SCAN+U (U = 1 eV on Pu)", "before_relaxation": {"source": "a measured one from the Crystallography Open Database", "space_group": "P-1", "cell": {"a": 8.051, "b": 9.488, "c": 10.433, "alpha": 109.29, "beta": 108.17, "gamma": 98.37}, "sites": [["Pu", "2i", 0.1217, 0.3787, 0.38], ["Pu", "2i", 0.3764, 0.1164, 0.1192], ["Te", "2i", 0.0012, 0.2744, 0.9918], ["Te", "2i", 0.2118, 0.0371, 0.7366], ["Te", "2i", 0.2537, 0.4983, 0.7914], ["Te", "2i", 0.4771, 0.7638, 0.454], ["Cl", "2i", 0.1047, 0.8688, 0.3748], ["Cl", "2i", 0.3655, 0.6043, 0.1116], ["O", "2i", 0.0608, 0.8441, 0.6798], ["O", "2i", 0.0714, 0.6057, 0.8409], ["O", "2i", 0.1057, 0.491, 0.6073], ["O", "2i", 0.1721, 0.2623, 0.164], ["O", "2i", 0.1722, 0.9045, 0.063], ["O", "2i", 0.1729, 0.1464, 0.9115], ["O", "2i", 0.31, 0.586, 0.4165], ["O", "2i", 0.3267, 0.3265, 0.5516], ["O", "2i", 0.404, 0.0113, 0.8832], ["O", "2i", 0.43, 0.6713, 0.8327], ["O", "2i", 0.4721, 0.1491, 0.3486]]}}, "values": {"formation_energy_eV_per_atom": -1.892, "energy_above_hull_meV_per_atom": 0, "band_gap_eV": 1.99, "gap_is_direct": false, "least_direct_gap_eV": 2.02, "density_g_per_cm3": 5.83, "volume_Å3_per_atom": 18.68, "magnetic_order": "ferrimagnetic", "kind_of_order_is_decided_in_this_method": false, "net_moment_μB_per_formula_unit": 0.0, "band_gap_with_spin_orbit_eV": 2.02, "dimensions_of_bonding": 3, "is_polar": false, "nearest_neighbours_Å": {"Te–O": 1.84, "Pu–O": 2.15, "Te–Cl": 2.79}, "neighbours": {"Pu1 and Pu2": "7 O at 2.15 to 2.44 Å", "Te1": "4 O at 1.84 to 2.12 Å", "Te2 and Te3": "3 O at 1.84 to 1.96 Å and 1 Cl at 2.79 to 2.93 Å [distorted TeO₃ trigonal pyramid]", "Te4": "3 O (1 at 1.86, 1 at 1.87 and 1 at 1.88 Å) and 1 Cl at 3.13 Å [TeO₃ trigonal pyramid]", "Cl1": "1 Te at 2.79 Å", "Cl2": "2 Te at 2.93 and 3.13 Å (169° apart)", "O1, O5, O7, O8, O10 and O11": "1 Te at 1.84 to 1.88 Å and 1 Pu at 2.15 to 2.30 Å", "O2 and O6": "2 Te at 1.91 to 2.12 Å (143 to 144° apart) and 1 Pu at 2.41 to 2.43 Å", "O3, O4 and O9": "1 Te at 1.91 to 1.94 Å and 2 Pu at 2.27 to 2.44 Å"}, "shortest_distances_of_other_pairs_Å": {"Pu–Pu": 3.93}, "lowest_mixture_of_other_formulas": [{"formula": "Te6O11Cl2", "space_group": "Cmcm", "share_of_atoms": 0.636, "formation_energy_eV_per_atom": -1.121, "structure_is_from": "the Materials Project"}, {"formula": "PuO2", "space_group": "Fm-3m", "share_of_atoms": 0.316, "formation_energy_eV_per_atom": -3.613, "structure_is_from": "the Materials Project"}, {"formula": "TeCl4", "space_group": "C2/c", "share_of_atoms": 0.048, "formation_energy_eV_per_atom": -0.717, "structure_is_from": "the Materials Project"}], "energy_above_that_mixture_meV_per_atom": -4}, "measured": ["Measured at 100 K: a = 8.051 Å, b = 9.488 Å, c = 10.433 Å, α = 109.29°, β = 108.17° and γ = 98.37° (Lin et al., Inorganic Chemistry, 2012; COD 4330955). The relaxed volume is 3.4% larger. In the measured cell, the relaxed fractional coordinates put every atom within 0.20 Å of its measured place.", "Measured: volume 18.07 Å³/atom (100 K, diffraction)."], "notes_on_the_results": {"notes": ["DFT reaches this structure both by itself and after a learned potential has taken the relaxation's first steps. No distortion of lower symmetry was looked for, except any that an order of spins or orbitals brings, so the crystal may be unstable against one.", "The lowest orders that were compared lie within 1 meV per magnetic atom of each other, so in this method the crystal would order only below about 10 K, if at all, unless other pairs of spins couple more strongly.", "Through its 7 O, each Pu shares edges with 1 Pu and 2 Te, and corners with 1 Pu and 4 Te. Through its 0 to 1 Cl and 3 to 4 O, each Te shares edges with 0 to 2 Pu, and corners with 1 to 3 Pu and 1 to 2 Te (Te–O/Cl–Te 143 to 169°).", "The relaxed crystal is itself among the listed phases, one from the Materials Project, and the Materials Project or the COD lists a sample in its space group.", "The magnetic order is undecided, since the lowest states are too close to rank with confidence. Its opposed Pu moments are equal, as in an antiferromagnet, and it counts as ferrimagnetic only because no symmetry relates their sites.", "The gap depends on the order: in r²SCAN+U and on the same k-points, another state, with a net moment of 8.0 μB per formula unit, has a gap that is 0.16 eV narrower.", "Occupations of the f shells' natural orbitals, out of 1 for each spin, with U = 1 eV on Pu: Pu1, majority 0.99 × 2, 0.98 × 2, 0.15, 0.13, 0.09 and minority 0.11, 0.10, 0.09, 0.05, 0.03 × 2, 0.02; Pu2, majority 0.99 × 3, 0.98, 0.14, 0.12, 0.09 and minority 0.11, 0.10, 0.08, 0.06, 0.03 × 2, 0.01. These 5f orbitals are found without spin–orbit coupling, which would mix them, so the real states are combinations of them.", "The electrons with a U may settle in several states, and this is the lowest that a search found in this cell.", "The band gap runs from the top of the valence bands at the zone-boundary point k = (0.5, 0, −0.5) in the spin of the negative moments to the bottom of the conduction bands at the zone-boundary point k = (0.5, 0, 0) in the other. The least direct gap within one spin lies at a point near k = (0.1, 0.26, −0.03). Here k is in the reciprocal axes of the conventional cell."]}, "run_times": {"relaxation_and_ground_state": ["The learned potential PET-OMat, first guess at the structure, which DFT may not use (38 atoms): 13 s on 4 vCPUs (Intel Xeon).", "r²SCAN+U single point, 46 runs (spin-polarised): from 31 s (38 atoms, 12 k-points, light settings) to 4.8 min (76 atoms, 9 k-points, light settings) on 16 vCPUs (AMD EPYC), summing to 2.0 h.", "r²SCAN+U search for the lowest filling of the orbitals, 3 runs (38 atoms, 8 k-points, spin-polarised, light settings): 77 s to 6.0 min each on 16 vCPUs (AMD EPYC), summing to 11 min.", "r²SCAN+U relaxation, 5 runs (38 atoms, spin-polarised): from 7.2 min (12 k-points, 8 steps) to 27 min (18 k-points, 21 steps) on 16 vCPUs (AMD EPYC), summing to 1.7 h.", "r²SCAN+U relaxation, 2 runs (76 atoms, 48 k-points, spin-polarised): 25 min (3 steps) and 52 min (2 steps) on 32 vCPUs.", "r²SCAN+U single point with band energies, 4 runs (38 atoms, spin-polarised): from 92 s (12 k-points, bands at 17 k-points) to 16 min (96 k-points, bands at 83 k-points) on 16 vCPUs (AMD EPYC), summing to 30 min.", "r²SCAN+U+SOC single point with band energies (38 atoms, 12 k-points, bands at 17 k-points): 10 min on 32 vCPUs (AMD EPYC).", "Together these used 118 vCPU-hours."]}}